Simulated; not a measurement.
{"formula": "LaSc5Ag4", "space_group": "P4/mmm", "property": "electric field gradients and quadrupole couplings", "method": {"name": "r²SCAN", "program": "dft", "known_error": "In our tests on 74 crystals, 83 quadrupole couplings of various elements lay typically 10% from the measured ones, and within 25% four times in five, though small ones can be far off."}, "notes": ["The gradients are for atoms at rest. Vzz is the tensor's principal value of largest size. A coupling is the size of eQVzz/h, for the isotope's tabulated quadrupole moment Q (Stone, IAEA, INDC(NDS)-0833, 2021). A site's number counts its element's sites in the structure's order."], "caution": "Some of these results are doubtful; see the notes after them.", "structure": {"cell": {"a": 3.42, "c": 18.929}, "sites": [["La", "1a", 0, 0, 0], ["Sc", "1d", 0.5, 0.5, 0.5], ["Sc", "2h", 0.5, 0.5, 0.1405], ["Sc", "2h", 0.5, 0.5, 0.3196], ["Ag", "2g", 0, 0, 0.228], ["Ag", "2g", 0, 0, 0.4109]], "relaxed_in": "r²SCAN", "starting_structure": "a calculated one from the Alexandria database"}, "values": {"sites": {"La": {"Vzz_1e21_V_per_m2": -15.1, "asymmetry": 0.0, "isotope": "139La", "quadrupole_coupling_size_MHz": 75.3, "highest_NQR_line_MHz": 16.1}, "Sc1": {"Vzz_1e21_V_per_m2": 0.29, "asymmetry": 0.0, "Vzz_axis": "along c", "isotope": "45Sc", "quadrupole_coupling_size_MHz": 1.54, "highest_NQR_line_MHz": 0.329}, "Sc2": {"Vzz_1e21_V_per_m2": 0.19, "asymmetry": 0.0, "Vzz_axis": "along c", "isotope": "45Sc", "quadrupole_coupling_size_MHz": 1.03, "highest_NQR_line_MHz": 0.22}, "Sc3": {"Vzz_1e21_V_per_m2": -0.19, "asymmetry": 0.0, "Vzz_axis": "along c", "isotope": "45Sc", "quadrupole_coupling_size_MHz": 1.02, "highest_NQR_line_MHz": 0.218}, "Ag1": {"Vzz_1e21_V_per_m2": -0.33, "asymmetry": 0.0}, "Ag2": {"Vzz_1e21_V_per_m2": -0.65, "asymmetry": 0.0}}}, "ground_state": {"method": "r²SCAN", "program": "dft", "energy_above_hull_meV_per_atom": 38, "magnetic_order": "none"}, "notes_on_the_results": {"notes": ["At Sc1, a coarser mesh of k-points changes the gradient by 7%.", "At Sc2, a coarser mesh of k-points changes the gradient by 5%.", "At Sc3, a coarser mesh of k-points changes the gradient by 14%.", "At La, Ag1 and Ag2, a coarser mesh of k-points may change the gradient by up to a quarter, or by 0.04 × 10²¹ V/m² where it is small."]}, "run_times": {"this_property": ["r²SCAN single point with electric field gradients, 2 runs (10 atoms): 12 s (900 k-points) and 19 s (1,734 k-points) on 16 vCPUs (AMD EPYC)."]}}